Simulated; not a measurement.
{"formula": "Y2RhSb", "space_group": "P2_1/m", "property": "optical response and colour of a metal", "method": {"name": "r²SCAN", "program": "dft", "known_error": "In our tests on 21 metals, its reflectance near 633 nm missed the measured one by 4 percentage points in the median, but by 19 to 28 in copper, TiN and AuAl₂, and in an earlier test by 38 in VN."}, "notes": ["The spectrum is that of independent particles, without local fields or spin–orbit coupling. The free electrons' damping isn't calculated, but taken as 0.1 eV. The transitions between bands are smeared by 0.1 eV, and their lifetimes, which would smooth peaks and dips, are left out.", "A reflectance is a flat surface's at normal incidence, and the colour is that of its mirror reflection in daylight. They and ε are means over polarisations. The film is free-standing and has that mean ε, and the sunlight is AM1.5G. The sphere is far smaller than the wavelength, and a value for a range is a mean over photon energy.", "The lowest plasmon is taken as the first energy at which ε₁ rises through zero with an ε₂ under 2, or under 5 if that zero is sharp. The strongest peak of energy loss can lie far higher. Over 8 eV ε₁ often grazes zero, so the plasmon can be many eV wide, and another zero could have counted. Its energy hasn't been tested against measurement."], "values": {"unscreened_plasma_energy_of_free_electrons_eV": 1.85, "least_unscreened_plasma_energy_over_polarisations_eV": 1.12, "polarisation_of_plasmon_and_onset": "in the direction in which the crystal conducts best", "lowest_plasmon_eV": 14.21, "interband_onset_eV": null, "reflectance_percent": {"450 nm": 46, "550 nm": 46, "633 nm": 49, "650 nm": 49}, "permittivity_at_633_nm": {"ε1": 3.5, "ε2": 18}, "interband_ε2": {"0.5 eV": 23, "0.75 eV": 25, "1 eV": 28, "1.25 eV": 25, "1.5 eV": 23, "2 eV": 17, "3 eV": 12, "5 eV": 9.2}, "colour_CIELAB": {"L*": 74, "a*": 2, "b*": 0, "C*": 2}, "sunlight_absorbed_by_an_opaque_piece_percent": 50, "daylight_through_a_10_nm_film_percent": 28, "width_of_hyperbolic_range_eV": 0.0, "absorption_of_a_small_sphere_in_water_um2_per_um3": {"400 to 700 nm": 16, "700 to 1350 nm": 5.0}, "mean_interband_ε2_from_800_to_2500_nm": 25}, "structure": {"cell": {"a": 6.084, "b": 4.277, "c": 8.128, "beta": 111.74}, "sites": [["Y", "2e", 0.17, 0.25, 0.4015], ["Y", "2e", 0.7472, 0.25, 0.9516], ["Rh", "2e", 0.1286, 0.25, 0.789], ["Sb", "2e", 0.6133, 0.25, 0.2918]], "relaxed_in": "r²SCAN", "starting_structure": "a calculated one from the Alexandria database"}, "ground_state": {"method": "r²SCAN", "program": "dft", "energy_above_hull_meV_per_atom": 64, "magnetic_order": "none"}, "notes_on_the_results": {"notes": ["The free electrons' plasma energy is 1.85 eV (2.4 at 45° from c, 1.8 along b and 1.1 at 24° from a). The plasmon is given for light polarised in the direction in which the crystal conducts best. That polarisation's ε₁ first rises through zero at 0.31 eV, but with an ε₂ of 57 that is too damped to count as a plasmon. The lowest zero that is sharp, or has little loss, is the plasmon at 14.21 eV.", "Up to 8 eV, the mean ε₂ of the transitions between bands has a local peak of 28 at 1.1 eV. For light polarised in the direction in which the crystal conducts best, the ε₂ of the transitions between bands is already over 1 at 0.3 eV, the lowest energy that is looked at, so no onset is given. A clear window, in which it stays under 1 just above the plasmon, is looked for only where the plasmon lies under 5 eV.", "At 633 nm, by axis, ε is −0.49 + 16i at 55° from c, 5.2 + 15i at 33° from a and 5.8 + 22i along b. Depending on the polarisation, the reflectance runs from 45 to 52%, a contrast of 7 points.", "The absorption of a small sphere of it in water has no strong, clear peak between 0.5 and 5 eV, but rises to 51 μm² per μm³ by 5 eV. The sphere's plasmon needs ε₁ near −3.5 and a small ε₂.", "From 4.50 eV to 5.12 eV, ε₁ is negative for one polarisation and positive for another, and that is the widest of several such stretches. But to count as hyperbolic it has to be larger in size than ε₂ in both, and no such range is 0.05 eV wide. Within that stretch it comes nearest at 4.80 eV, where ε is −0.73 + 9.0i along b and 0.95 + 9.6i at 5° from a."]}, "run_times": {"this_property": ["r²SCAN single point with independent-particle optics (8 atoms, 300 k-points, 150-point k-mesh for the optics, 140 bands, k·p interpolation between the k-points): 2.1 min on 4 vCPUs (AMD EPYC)."]}}